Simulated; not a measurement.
{"formula": "CaSc2O4", "space_group": "Fd-3m", "property": "point defect", "of": {"defect": "interstitial Ca"}, "method": {"name": "HSE06 supercell at one k-point, with the atoms held where r²SCAN left them after a search in PBEsol, and corrected for its size", "program": "VASP 6.6.1, with our DFT code for the band gap and the permittivities, and pydefect 0.10.1 for the correction"}, "notes": ["Charges from +2 to 0 were calculated, in a supercell of 84 atoms whose images lie 11.1 Å apart. There, at one mean-value k-point, away from Γ, VASP relaxed seven defect structures with PBEsol, and then, with r²SCAN, the best at each charge that the defect held. A relaxation stops, often at its first step in the second functional, once it is predicted to gain under 4 meV more in the first or 8 meV in the second, and that gain is counted. One that runs out of steps may have up to 50 meV left. The size correction (after Kumagai and Oba) uses a static permittivity of 16.3.", "Only its likeliest places were calculated, so a lower one may have been missed. Only the nearest neighbours are listed, so longer bonds may be left out.", "The remaining notes are on the crystal's structure and ground state.", "The gap in r²SCAN is typically 20 to 30% too narrow, by our tests."], "caution": "Some of these results are doubtful; see the notes after them.", "values": {"host_band_gap_eV": 5.57, "stable_charges": null, "transition_levels": [{"charges": "+2/+1", "above_valence_band_eV": null, "below_conduction_band_eV": null}, {"charges": "+1/0", "above_valence_band_eV": null, "below_conduction_band_eV": null}]}, "structure": {"origin_choice": 2, "cell": {"a": 9.068}, "sites": [["Ca", "8a", 0.125, 0.125, 0.125], ["Sc", "16d", 0.5, 0.5, 0.5], ["O", "32e", 0.2662, 0.2662, 0.2662]], "relaxed_in": "r²SCAN", "starting_structure": "a calculated one from the Open Quantum Materials Database"}, "ground_state": {"method": "r²SCAN", "program": "our DFT code", "energy_above_hull_meV_per_atom": 25, "magnetic_order": "none"}, "notes_on_the_results": {"notes": ["VASP then ran HSE06 on two of the defect's structures and on the perfect cell, with the atoms held. Those are the states that were stable in r²SCAN or might become so, and the hybrid hasn't tested any other charge. The valence-band top is the perfect cell's highest level, moved by r²SCAN's step from its k-point to the true top, and the gap of 5.6 eV is HSE06's by our DFT code.", "As the Fermi level rises through the gap, the defect's charge seems to go from +2 to +1, then 0. (+2/+1) isn't settled: at a charge of +1, the study in r²SCAN, with self-interaction taken out, traps its electron, and the hybrid binds it less than that study does, and by under 0.6 eV if at all, on a structure from that study. (+1/0) isn't settled: at a charge of +1, the study in r²SCAN, with self-interaction taken out, traps its electron, and the hybrid binds it less than that study does, and by under 0.6 eV if at all, on a structure from that study. It isn't known whether the defect can turn negative.", "Counting from the valence-band top, the study from r²SCAN's energies, in the same gap, has (+2/+1) at 5.25 eV; (+1/0) not settled. That study's energy at a charge of +1 isn't plain r²SCAN's, whose self-interaction tends to spread a carrier. The trapped electron's energy is taken from its orbital, as calculated in the same structure without that carrier. Not all of that study's levels are settled.", "At a charge of +2, it has 6 O at 2.30 to 2.36 Å, and 2 Ca atoms have moved 1.4 to 1.5 Å away from it.", "With self-interaction taken out, the study in r²SCAN traps an electron 0.32 eV from the conduction-band bottom, at a charge of +1. Methods can differ by half an eV or more on such a carrier, even on one structure.", "These further numbers aren't settled. A state at a charge of +1 isn't counted, since a carrier is bound less than in r²SCAN with its self-interaction taken out. If it is counted, then by HSE06's own states, at +2 and +1, (+2/+1) lies 0.01 eV inside the conduction band. The energy of so spread an electron depends on the cell. At its one k-point, the perfect crystal's lowest empty level lies 0.26 eV above the conduction-band bottom, and the electron gains up to 0.12 eV by exchange with itself.", "HSE06 often makes so wide a gap too narrow, by a few tenths of an eV or, in the widest, by over 2 eV, so levels may lie further from one edge or both than is given, and one just inside the true gap may be missed.", "The remaining notes are on the crystal's structure and ground state.", "The crystal lies 25 meV per atom above another structure of this formula, a measured one (COD 1528585) in space group Pnma."], "on_the_method": {"known_error": "This sort of defect wasn't checked systematically, but donors' levels deeper than 0.1 eV were 0.3 eV from measured ones on average, and anion vacancies' 0.5 eV."}}, "run_times": {"this_property": ["Our DFT code, r²SCAN single point (14 atoms, 4×4×4 k-mesh): 6 s on 4 vCPUs (Intel Xeon).", "Our DFT code, HSE06 single point with band energies (14 atoms, 3×3×3 k-mesh, bands at 1 k-point): 11 s on 16 vCPUs (Intel Xeon).", "Our DFT code, r²SCAN single point with band energies (14 atoms, 5×5×5 k-mesh, bands at 4 k-points): 6 s on 4 vCPUs (Intel Xeon).", "Our DFT code, r²SCAN DFPT Γ-point phonons, permittivity and Born charges with their ground state (14 atoms, 4×4×4 k-mesh, further k-points of its own for the field's response): 21 s on 16 vCPUs (AMD EPYC).", "pydefect, finite-size charge corrections, 12 runs: 2 to 3 s each on 4 vCPUs, summing to 25 s.", "Its runs, timed or not, include those on the perfect crystal, and the semilocal search for the defect's structures."]}}